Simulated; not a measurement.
{"formula": "Ag2TeCl6", "space_group": "R-3", "property": "lattice thermal conductivity", "of": {"temperature_K": 300}, "method": {"name": "the phonons' Boltzmann equation with three-phonon, four-phonon and isotope scattering, and wave-like tunnelling between branches, on forces from r²SCAN+rVV10", "program": "The DFT code, phono3py 4.13 and FourPhonon 1.3, with our own scripts for the force constants", "known_error": "In our tests near 300 K, some in PBEsol, crystals that were too anharmonic for this method or had imaginary modes came out at 0.3 to 4 times the measured value."}, "notes": ["The crystal is taken as perfectly ordered, and any mixing of its elements on one kind of site, as in a solid solution, would usually lower the conductivity, and greatly if their masses differ widely.", "Wavevectors q are in the reciprocal axes of the conventional cell.", "The values leave out spin–orbit coupling.", "The remaining notes are on the crystal's structure and ground state.", "r²SCAN+rVV10 puts Cu's and Ag's filled d levels too high, so such a compound's gap is typically 1 to 2 eV too narrow, and can close.", "With spin–orbit coupling a gap in r²SCAN+rVV10 is usually too narrow, so it needn't be nearer the real one than the gap without."], "caution": "Some of these results are doubtful; see the notes after them.", "structure": {"cell": {"a": 6.751, "c": 17.064}, "sites": [["Ag", "6c", 0, 0, 0.3057], ["Te", "3a", 0, 0, 0], ["Cl", "18f", 0.0292, 0.3275, 0.0847]], "relaxed_in": "r²SCAN+rVV10", "starting_structure": "a calculated one, made by putting other elements into a structure from the Materials Project or the Crystallography Open Database and relaxing it with the learned potential PET-OMat"}, "values": {"conductivity_W_per_m_K": null}, "ground_state": {"method": "r²SCAN+rVV10", "program": "dft", "energy_above_hull_meV_per_atom": 21, "magnetic_order": "none"}, "notes_on_the_results": {"notes": ["The conductivity isn't settled, since at 300 K the calculated widths of its phonons are on average 24.2% of their frequencies, counting none as over 100%, and we trust this perturbation theory only up to 8%. Without four-phonon scattering, whose calculated rates are unsure once they are so high, the mean width would be 15.3%. The fitted force constants give no imaginary phonon.", "Much of the heat would pass by tunnelling between modes, which this method overestimates in a crystal of weakly bound layers, chains or molecules. The solution itself came to 0.34 W/(m K), as a mean over directions. That and the figures below may be far off, and count as no values. In our tests, crystals that were too anharmonic mostly came out at 0.4 to 0.9 times their measured conductivities, but CuI at 4 times. The force constants were fitted to the forces in 158 randomly displaced supercells, with Born charges found by perturbation theory with r²SCAN.", "By direction, the solution came to 0.38 W/(m K) in the plane of a and b, and 0.27 along c. The lowest isn't settled, since much of it is tunnelling between modes, which this method overestimates across weakly bound layers or chains.", "The heat capacity is 1.59 MJ/(m³ K). In displacements as large as classical thermal motion's, the cubic forces are 24% of the harmonic ones. The strongest bonds set that figure, which says little of a loosely held atom. Over all the modes, most of which carry little heat, the phonons' widths are on average 24.2% of their frequencies, and would be 15.3% without four-phonon scattering. Four-phonon collisions make 36% of the scattering of those that carry the heat.", "Half of the heat is carried by phonons below 26 cm⁻¹, and nine tenths below 237, in a spectrum that reaches 279 and whose widest gap runs from 177 to 210. Half is carried by free paths of over 1.4 nm, in modes that hold 1.5% of the heat capacity. Half is carried by phonons that are faster than 1.2 km/s, and half by those that live longer than 1.3 ps. These medians follow whichever modes still carry the heat, so more scattering can raise them.", "By frequency, in steps of 50 cm⁻¹ from zero, the shares of the heat are 68, 7, 1, 2, 15 and 7%. By branch, counted from the lowest at each wavevector, the first 6 carry 25, 17, 14, 9, 3 and 1%, and the other 21 together 31%.", "These are the 8 modes with the largest shares of the heat on this mesh of 1,089 wavevectors, each with its number of equivalent wavevectors, its frequency, speed and lifetime, and their joint share: branch 1 at q = (1/11, 0, 0), ×6, 6 cm⁻¹, 1.1 km/s, 46 ps, 6.8%; branch 2 at q = (1/11, 0, 0), ×6, 9 cm⁻¹, 1.6 km/s, 15 ps, 4.7%; branch 1 at q = (1/11, 0, 1/3), ×6, 11 cm⁻¹, 1.5 km/s, 13 ps, 3.7%; branch 1 at q = (0, 1/11, 1/3), ×6, 11 cm⁻¹, 1.5 km/s, 12 ps, 3.6%; branch 3 at q = (1/11, 0, 0), ×6, 15 cm⁻¹, 2.4 km/s, 3.5 ps, 2.5%; branch 2 at q = (0, 1/11, 1/3), ×6, 12 cm⁻¹, 1.4 km/s, 8.7 ps, 2.1%; branch 2 at q = (1/11, 0, 1/3), ×6, 12 cm⁻¹, 1.4 km/s, 7.7 ps, 1.9%; branch 1 at q = (0, 0, 1/3), ×2, 9 cm⁻¹, 1.3 km/s, 18 ps, 1.8%. The modes nearest Γ also stand for the longer waves that the mesh misses, so their shares, and those of the lowest frequencies, depend on the mesh. The four-phonon rates are sampled at random, so the lifetime and share of a mode that is scattered mostly that way can be far off.", "It would be 27% higher without four-phonon scattering, the same with one isotope of each element, and the same by relaxation times, which treat every collision as resisting the flow. Tunnelling between modes gives 62% of it, or 0.21 W/(m K), which is left out of the shares of the heat above. Our own correction for the longest sound waves, which phono3py's mesh samples poorly, gives 5% of the conductivity. In grains of 100 nm, whose walls scatter every phonon, it is 0.33 W/(m K), or 97% as much. That includes 0.21 W/(m K) of tunnelling, which was calculated again with the walls' scattering added to the modes' widths. Of the heat in those grains, tunnelling aside, half is carried below 30 cm⁻¹ and nine tenths below 239, and the lowest three branches carry 53%. Tunnelling isn't calculated again for the mean values without four-phonon scattering and with one isotope of each element, but is held at 0.21 W/(m K).", "By the fitted force constants, the lowest optical mode at Γ is 23 cm⁻¹, moving the atoms mostly along c, with 94% of its kinetic energy on Ag; and the lowest mode of the waves that double the cell, at q = (0, 0, 3/2), is 20 cm⁻¹, moving the atoms mostly along c, with 93% of its kinetic energy on Ag. Under 40 cm⁻¹ the fit can be off by tens of cm⁻¹, and can hide a weak instability. A mode can be low because its atoms are heavy, so these shares needn't show which atom is held most loosely.", "At 300 K its phonons are strongly damped. Heat then also shifts their frequencies, which is left out, and can change the value by a third or more.", "A separate calculation of its harmonic spectrum, by frozen waves, found no imaginary mode at its own wavevectors.", "The remaining notes are on the crystal's structure and ground state.", "The crystal's relaxation moved far from the starting structure."]}, "run_times": {"this_property": ["Drawing of randomly displaced supercells: 1 s on 4 vCPUs (Intel Xeon).", "r²SCAN+rVV10 single point, 112 runs: from 11 s (27 atoms, 4 k-points) to 51 s (36 atoms, 4 k-points) on 4 vCPUs (Intel Xeon), summing to 37 min.", "r²SCAN+rVV10 single point, 50 runs (45 atoms): from 6 s to 28 s (both of those: 4 k-points) on 16 vCPUs (Intel Xeon), summing to 9.6 min.", "r²SCAN DFPT permittivity and Born charges with their ground state (9 atoms, 4×4×4 k-mesh, further k-points of its own for the field's response): 25 s on 16 vCPUs (Intel Xeon).", "phono3py and FourPhonon, phonon Boltzmann transport with three-phonon scattering and randomly sampled four-phonon processes, after a fit of force constants to given forces (9 atoms, 1,089 three-phonon q-points): 3.8 min on 16 vCPUs (AMD EPYC).", "Together these used 6.1 vCPU-hours."]}}